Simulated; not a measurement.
{"formula": "CeHCl2", "space_group": "P6_3/mmc", "property": "band gap", "method": {"name": "HSE06, without phonons or spin–orbit coupling", "program": "dft", "known_error": "We have no test on such magnets, and in our tests on 44 magnetic insulators of 3d metals HSE06 missed the measured gap by 0.7 eV on average."}, "notes": ["Whether the gap is direct is judged in the zone of the magnetic cell, which is twice as large as the crystal's primitive cell and folds its bands.", "The remaining notes are on the crystal's structure and ground state.", "r²SCAN leaves the 4f electron of trivalent Ce at the Fermi level, which can make an insulator a metal. A partly filled 4f shell has several states in r²SCAN, and a calculation can end in one that is up to 0.1 eV per atom above the lowest.", "r²SCAN+rVV10 can choose the wrong magnetic order, or give one to a crystal that really has none."], "caution": "The crystal's structure or ground state is in some doubt; see the notes after the results.", "values": {"band_gap_eV": 4.27, "gap_type": "direct", "least_direct_gap_eV": 4.27}, "structure": {"cell": {"a": 3.968, "c": 12.852}, "sites": [["Ce", "2b", 0, 0, 0.25], ["H", "2c", "1/3", "2/3", 0.25], ["Cl", "4f", "1/3", "2/3", 0.6121]], "relaxed_in": "r²SCAN+rVV10", "starting_structure": "a calculated one from the Open Quantum Materials Database"}, "ground_state": {"method": "r²SCAN+rVV10", "program": "dft", "energy_above_hull_meV_per_atom": 0, "band_gap_eV": 0.83, "magnetic_order": "antiferromagnetic", "kind_of_order_is_decided_in_this_method": false}, "notes_on_the_results": {"notes": ["The remaining notes are on the crystal's structure and ground state.", "The magnetic order is undecided, since the states that were compared may fill their orbitals differently.", "In its magnetic order, a distortion strains the crystal by up to 0.4% and shifts atoms by up to 0.01 Å, which is averaged out in the structure that is given."]}, "run_times": {"this_property": ["HSE06 single point with band energies (16 atoms, 30 k-points, bands at 6 k-points, spin-polarised): 3.6 min on 16 vCPUs (AMD EPYC)."]}}